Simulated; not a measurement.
{"material": "W on H-terminated diamond(111)", "family": "contacts to diamond", "design": {"semiconductor": "diamond", "face": "(111)", "contact": "W", "termination": "H"}, "name": "W on H-terminated diamond(111)", "semiconductor": "diamond", "semiconductor_face": "(111)", "contact": "W", "contact_structure": "bcc", "contact_space_group": "Im-3m", "spin": "none, so any magnetic order is left out", "terminating_element": "H", "segregated_element": null, "method": "Periodic cells of alternating semiconductor and contact, each with two interfaces and its own orientation of the contact, which takes the strain. The learned potential PET-MAD chose each cell's endings and arrangement. Our DFT code then relaxed all but the semiconductor's middle in r²SCAN (PAW, 480 eV). A barrier joins r²SCAN's Fermi level to the bulk's HSE06 band edges through the electrostatic potential in that middle, with spin–orbit coupling in the valence edge. It and the interface energy are means of the cell's two interfaces. The interface energy is against the bulk semiconductor and the strained contact, whose strain energy is the learned potential's, at the chemical potentials given, which are in the middle of any range that is left free, and against the pure element for any added atoms. That with no reservoir has each cell at the potentials that favour it least, of those that the two crystals allow. A relaxation has settled once its forces are under 0.12 eV/Å and the next step promises under 0.03 eV, or once they are under 0.35 eV/Å and two steps have gained under 0.03 eV.", "check_against_measurements": {"summary": "This method failed its comparison with measurements on such contacts. Against published hole barriers of 38 contacts on bare or terminated diamond, it was 0.62 eV off (root mean square), and 0.31 eV too high on average. The difference between two contacts or terminations was 0.66 eV off, which ties with the 0.67 eV of predicting none. Compounds and interface energies are unchecked. That comparison came before terminated faces were made to keep their order, and a rerun of most of those cases was no better. The calculated gap is 5.30 eV, against a measured 5.47 (as quoted by Baumann and Nemanich, Journal of Applied Physics 83, 2072, 1998). So these values are this method's, and aren't known to be a real contact's.", "properties": {}}, "notes": ["every interface is clean and at 0 K; the search lets the outer 3 to 4 Å of each crystal mix, which for a reactive metal can take up most or all of the contact, as that may be only 11 Å thick", "the search is short and can miss the lowest arrangement, and the barriers have no image lowering or band bending", "the k-mesh is shifted to leave out the zone's centre, so states at a band's very edge aren't sampled; a negative barrier means that the Fermi level lies in the band, and its size is rough", "VASP supplied the band edges' small steps from the k-mesh to the true extrema, and the spin–orbit shift", "each face has one terminating atom for each of its outer atoms, and the search favoured arrangements that keep that layer on it under the contact"], "caution": "Some of these results are doubtful; see the notes after them.", "electron_barrier_eV": 4.78, "hole_barrier_eV": 0.52, "hse06_band_gap_eV": 5.3, "interface_energy_J_per_m2": 2.59, "interface_energy_with_no_reservoir_J_per_m2": 2.59, "values_are": "means over the cells", "cells_without_a_result": 0, "barrier_standard_error_eV": 0.1, "barrier_standard_error_is": "from the 0.14 eV by which such a contact's cells usually scatter", "chemical_potentials_against_the_elements_eV": {"C": 0.0, "W": 0.0}, "cells": [{"contact_face": "(110)", "contact_strains_percent": [2.1, -2.7], "area_angstrom2": 49.4, "formula": "C180H18W42", "electron_barrier_eV": 4.8, "hole_barrier_eV": 0.5, "interface_energy_J_per_m2": 2.57, "rough_electron_barriers_at_the_semiconductors_upper_and_lower_faces_from_the_field_in_its_middle_eV": [4.85, 4.74], "k_mesh": [6, 2, 1], "largest_force_eV_per_angstrom": 0.291, "relaxation_settled": true, "thickest_mixed_layer_angstrom": 0.0, "contact_atoms": 42, "contact_atoms_over_3.6_angstrom_from_the_semiconductors": 42, "structure_from_the_learned_potential": {"lattice_angstrom": [[0.0, 4.361, 0.0], [-11.33, -2.18, 0.0], [4.478, -1.355, 38.604]], "species": ["W", "W", "W", "W", "W", "W", "W", "W", "W", "W", "W", "W", "W", "W", "H", "H", "H", "H", "H", "H", "H", "H", "H", "C", "C", "C", "C", "C", "C", "C", "C", "C", "C", "C", "C", "C", "C", "C", "C", "C", "C", "C", "C", "C", "C", "C", "C", "C", "C", "C", "C", "C", "C", "C", "C", "C", "C", "C", "C", "C", "C", "C", "C", "C", "C", "C", "C", "C", "C", "C", "C", "C", "C", "C", "C", "C", "C", "C", "C", "C", "C", "C", "C", "C", "C", "C", "C", "C", "C", "C", "C", "C", "C", "C", "C", "C", "C", "C", "C", "C", "C", "C", "C", "C", "C", "C", "C", "C", "C", "C", "C", "C", "C", "C", "C", "C", "C", "C", "C", "C", "C", "C", "C", "C", "C", "C", "C", "C", "C", "C", "C", "C", "C", "C", "C", "C", "C", "C", "C", "C", "C", "C", "C", "C", "C", "C", "C", "C", "C", "C", "C", "C", "C", "C", "C", "C", "C", "C", "C", "C", "C", "C", "C", "C", "C", "C", "C", "C", "C", "C", "C", "C", "C", "C", "C", "C", "C", "C", "C", "C", "C", "C", "C", "C", "C", "C", "C", "C", "C", "C", "C", "C", "C", "C", "C", "C", "C", "C", "C", "C", "C", "C", "C", "H", "H", "H", "H", "H", "H", "H", "H", "H", "W", "W", "W", "W", "W", "W", "W", "W", "W", "W", "W", "W", "W", "W", "W", "W", "W", "W", "W", "W", "W", "W", "W", "W", "W", "W", "W", "W"], "cartesian_positions_angstrom": [[-1.637, 0.99, -16.931], [-0.018, 3.17, -16.931], [-3.255, 3.17, -16.932], [-9.729, -1.19, -16.931], [-4.874, 0.989, -16.932], [-8.11, 0.99, -16.932], [-6.492, 3.17, -16.932], [-1.632, 3.168, -14.764], [-0.014, 0.988, -14.763], [-9.725, 0.987, -14.764], [-4.869, 3.166, -14.765], [-3.25, 0.986, -14.764], [-6.488, 0.986, -14.765], [-8.107, 3.167, -14.764], [-1.259, 2.191, -11.608], [0.0, 0.01, -11.608], [-5.038, -0.003, -11.61], [-2.515, 0.008, -11.609], [-10.066, -0.005, -11.602], [-3.77, 2.182, -11.603], [-7.561, -0.014, -11.603], [-6.295, 2.175, -11.605], [-8.812, 2.173, -11.593], [-1.256, 2.19, -10.505], [-11.33, -2.17, -10.504], [-3.774, 2.177, -10.501], [-2.518, 0.006, -10.506], [-5.037, -0.003, -10.505], [-7.556, -0.01, -10.5], [-6.295, 2.174, -10.502], [-10.072, 0.001, -10.498], [-8.812, 2.175, -10.49], [-2.517, 2.91, -10.017], [-1.26, 0.736, -10.017], [0.001, 2.917, -10.017], [-10.068, -1.452, -10.013], [-3.781, 0.723, -10.014], [-5.036, 2.904, -10.017], [-7.552, -1.46, -10.017], [-8.811, 0.722, -10.013], [-6.299, 0.72, -10.021], [-1.26, 0.729, -8.473], [-2.514, 2.904, -8.471], [-11.332, 0.732, -8.473], [-10.07, -1.457, -8.466], [-8.808, 0.724, -8.468], [-3.77, 0.72, -8.471], [-5.026, 2.904, -8.472], [-7.552, -1.456, -8.474], [-6.283, 0.722, -8.478], [-11.33, -0.722, -7.959], [-1.26, 3.638, -7.962], [-10.069, 1.449, -7.955], [-3.77, 3.631, -7.956], [-7.542, 1.448, -7.962], [-2.518, 1.452, -7.956], [-8.81, -0.731, -7.954], [-5.027, 1.45, -7.961], [-6.288, -0.732, -7.964], [-10.065, 1.453, -6.413], [-11.326, -0.725, -6.415], [-2.517, 1.454, -6.416], [-1.251, 3.637, -6.421], [-8.807, -0.728, -6.411], [-3.773, 3.633, -6.414], [-5.036, 1.452, -6.42], [-7.548, 1.453, -6.418], [-6.29, -0.725, -6.422], [-10.066, -0.001, -5.904], [-8.805, 2.179, -5.902], [-11.324, 2.183, -5.903], [-7.547, -0.001, -5.904], [-6.292, 2.185, -5.904], [-5.032, -0.001, -5.905], [-1.257, 2.184, -5.909], [-2.512, -0.0, -5.909], [-3.776, 2.179, -5.907], [-8.812, 2.182, -4.364], [-10.07, 0.002, -4.365], [-7.556, -0.001, -4.365], [-6.298, 2.183, -4.366], [-1.258, 2.181, -4.368], [-11.326, -2.179, -4.363], [-3.781, 2.184, -4.368], [-2.517, 0.001, -4.368], [-5.04, 0.003, -4.365], [-5.039, 2.909, -3.854], [-2.52, 2.906, -3.856], [-3.777, 0.728, -3.856], [0.001, 2.907, -3.855], [-1.258, 0.727, -3.855], [-8.814, 0.729, -3.855], [-10.069, -1.451, -3.854], [-6.299, 0.729, -3.853], [-7.556, -1.453, -3.853], [-5.036, 2.907, -2.313], [-2.518, 2.907, -2.313], [-3.777, 0.727, -2.313], [0.0, 2.907, -2.313], [-1.259, 0.727, -2.313], [-8.812, 0.727, -2.313], [-10.071, -1.454, -2.313], [-6.294, 0.727, -2.313], [-7.553, -1.454, -2.313], [-3.777, -0.727, -1.799], [-1.259, 3.634, -1.799], [-2.518, 1.454, -1.799], [-10.071, 1.454, -1.799], [0.0, 1.454, -1.799], [-7.553, 1.454, -1.799], [-8.812, -0.727, -1.799], [-5.036, 1.454, -1.799], [-6.294, -0.727, -1.799], [-3.777, -0.727, -0.257], [-1.259, 3.634, -0.257], [-2.518, 1.454, -0.257], [-10.071, 1.454, -0.257], [0.0, 1.454, -0.257], [-7.553, 1.454, -0.257], [-8.812, -0.727, -0.257], [-5.036, 1.454, -0.257], [-6.294, -0.727, -0.257], [-2.518, 0.0, 0.257], [0.0, 4.361, 0.257], [-1.259, 2.18, 0.257], [-8.812, 2.18, 0.257], [-10.071, 0.0, 0.257], [-6.294, 2.18, 0.257], [-7.553, 0.0, 0.257], [-3.777, 2.18, 0.257], [-5.036, 0.0, 0.257], [-2.518, 0.0, 1.799], [0.0, 4.361, 1.799], [-1.259, 2.18, 1.799], [-8.812, 2.18, 1.799], [-10.071, 0.0, 1.799], [-6.294, 2.18, 1.799], [-7.553, 0.0, 1.799], [-3.777, 2.18, 1.799], [-5.036, 0.0, 1.799], [-1.259, 0.727, 2.313], [-10.071, -1.454, 2.313], [0.0, 2.907, 2.313], [-7.553, -1.454, 2.313], [-8.812, 0.727, 2.313], [-5.036, 2.907, 2.313], [-6.294, 0.727, 2.313], [-2.518, 2.907, 2.313], [-3.777, 0.727, 2.313], [-1.262, 0.726, 3.854], [-10.069, -1.455, 3.855], [-0.002, 2.906, 3.856], [-7.552, -1.451, 3.855], [-8.814, 0.732, 3.855], [-5.031, 2.903, 3.855], [-6.3, 0.727, 3.855], [-2.517, 2.91, 3.854], [-3.78, 0.724, 3.852], [-3.775, -0.727, 4.372], [-2.522, 1.454, 4.364], [-5.038, 1.449, 4.368], [-6.29, -0.727, 4.367], [-8.812, -0.723, 4.365], [-10.074, 1.454, 4.37], [-7.556, 1.457, 4.368], [-0.002, 1.451, 4.364], [-1.259, 3.635, 4.37], [-3.778, -0.731, 5.914], [-5.038, 1.452, 5.909], [-2.515, 1.451, 5.908], [-1.257, 3.635, 5.911], [-10.066, 1.458, 5.912], [-11.329, -0.724, 5.906], [-7.556, 1.452, 5.909], [-6.29, -0.726, 5.909], [-8.815, -0.717, 5.906], [-5.033, 0.0, 6.427], [-10.073, 0.005, 6.425], [-3.776, 2.174, 6.423], [-1.257, 2.181, 6.424], [-11.327, -2.177, 6.419], [-2.518, -0.003, 6.423], [-8.808, 2.19, 6.42], [-7.55, -0.001, 6.423], [-6.298, 2.18, 6.421], [-5.037, -0.009, 7.972], [-10.07, 0.009, 7.971], [-1.259, 2.181, 7.97], [-7.552, 0.003, 7.97], [-3.78, 2.174, 7.971], [-2.518, -0.003, 7.969], [-11.333, 2.184, 7.967], [-8.814, 2.187, 7.967], [-6.295, 2.179, 7.969], [-2.522, 2.904, 8.45], [-0.002, 2.912, 8.449], [-6.292, 0.727, 8.454], [-8.81, 0.734, 8.452], [-1.262, 0.728, 8.453], [-10.075, -1.447, 8.45], [-3.778, 0.72, 8.45], [-5.037, 2.899, 8.461], [-7.551, -1.453, 8.45], [-2.521, 2.905, 9.552], [-0.002, 2.911, 9.552], [-10.072, -1.45, 9.552], [-6.293, 0.728, 9.556], [-8.806, 0.732, 9.554], [-5.035, 2.897, 9.563], [-3.78, 0.723, 9.552], [-7.548, -1.455, 9.553], [-1.261, 0.726, 9.557], [-10.095, -0.37, 12.755], [-5.24, 1.809, 12.756], [-3.621, -0.371, 12.756], [-8.477, 1.811, 12.756], [-6.859, -0.37, 12.756], [-0.384, 3.991, 12.756], [-2.002, 1.81, 12.756], [-10.102, 1.812, 14.921], [-5.247, -0.368, 14.921], [-3.628, 1.812, 14.921], [-8.484, -0.368, 14.921], [-0.391, 1.812, 14.921], [-6.865, 1.812, 14.922], [-2.01, -0.368, 14.921], [-6.868, -0.366, 17.169], [-8.487, 1.814, 17.169], [-10.105, -0.366, 17.169], [-0.394, 3.994, 17.169], [-2.013, 1.814, 17.169], [-3.631, -0.367, 17.169], [-5.25, 1.814, 17.169], [-8.488, -0.366, 19.425], [-10.106, 1.815, 19.425], [-0.395, 1.815, 19.425], [-2.014, -0.366, 19.425], [-3.632, 1.815, 19.425], [-5.251, -0.366, 19.425], [-6.87, 1.815, 19.425]]}, "structure_relaxed_in_r2scan": {"lattice_angstrom": [[0.0, 4.361, 0.0], [-11.33, -2.18, 0.0], [4.484, -1.35, 38.635]], "species": ["W", "W", "W", "W", "W", "W", "W", "W", "W", "W", "W", "W", "W", "W", "H", "H", "H", "H", "H", "H", "H", "H", "H", "C", "C", "C", "C", "C", "C", "C", "C", "C", "C", "C", "C", "C", "C", "C", "C", "C", "C", "C", "C", "C", "C", "C", "C", "C", "C", "C", "C", "C", "C", "C", "C", "C", "C", "C", "C", "C", "C", "C", "C", "C", "C", "C", "C", "C", "C", "C", "C", "C", "C", "C", "C", "C", "C", "C", "C", "C", "C", "C", "C", "C", "C", "C", "C", "C", "C", "C", "C", "C", "C", "C", "C", "C", "C", "C", "C", "C", "C", "C", "C", "C", "C", "C", "C", "C", "C", "C", "C", "C", "C", "C", "C", "C", "C", "C", "C", "C", "C", "C", "C", "C", "C", "C", "C", "C", "C", "C", "C", "C", "C", "C", "C", "C", "C", "C", "C", "C", "C", "C", "C", "C", "C", "C", "C", "C", "C", "C", "C", "C", "C", "C", "C", "C", "C", "C", "C", "C", "C", "C", "C", "C", "C", "C", "C", "C", "C", "C", "C", "C", "C", "C", "C", "C", "C", "C", "C", "C", "C", "C", "C", "C", "C", "C", "C", "C", "C", "C", "C", "C", "C", "C", "C", "C", "C", "C", "C", "C", "C", "C", "C", "H", "H", "H", "H", "H", "H", "H", "H", "H", "W", "W", "W", "W", "W", "W", "W", "W", "W", "W", "W", "W", "W", "W", "W", "W", "W", "W", "W", "W", "W", "W", "W", "W", "W", "W", "W", "W"], "cartesian_positions_angstrom": [[-1.637, 0.981, -16.942], [-0.019, 3.161, -16.942], [-3.256, 3.161, -16.943], [-9.73, -1.2, -16.942], [-4.874, 0.981, -16.943], [-8.111, 0.981, -16.943], [-6.493, 3.161, -16.943], [-1.636, 3.16, -14.762], [-0.018, 0.98, -14.762], [-9.729, 0.98, -14.762], [-4.873, 3.161, -14.763], [-3.254, 0.98, -14.762], [-6.492, 0.981, -14.763], [-8.111, 3.161, -14.762], [-1.258, 2.173, -11.621], [-0.002, -0.008, -11.621], [-5.046, 0.001, -11.622], [-2.527, -0.005, -11.618], [-10.074, 0.006, -11.63], [-3.787, 2.182, -11.618], [-7.55, 0.008, -11.627], [-6.294, 2.173, -11.616], [-8.813, 2.181, -11.626], [-1.266, 2.176, -10.516], [-11.335, -2.184, -10.516], [-3.78, 2.181, -10.513], [-2.522, -0.002, -10.514], [-5.035, -0.001, -10.518], [-7.552, 0.002, -10.522], [-6.289, 2.178, -10.511], [-10.078, -0.0, -10.525], [-8.816, 2.181, -10.52], [-2.52, 2.909, -10.026], [-1.263, 0.722, -10.029], [-0.006, 2.905, -10.032], [-10.077, -1.454, -10.032], [-3.778, 0.727, -10.028], [-5.036, 2.91, -10.027], [-7.552, -1.455, -10.032], [-8.818, 0.723, -10.035], [-6.292, 0.726, -10.03], [-1.256, 0.722, -8.48], [-2.518, 2.908, -8.479], [-11.33, 0.717, -8.481], [-10.07, -1.452, -8.481], [-8.812, 0.729, -8.482], [-3.771, 0.724, -8.478], [-5.036, 2.91, -8.479], [-7.547, -1.454, -8.479], [-6.288, 0.726, -8.479], [-11.33, -0.734, -7.964], [-1.256, 3.63, -7.966], [-10.075, 1.453, -7.967], [-3.776, 3.631, -7.964], [-7.548, 1.452, -7.969], [-2.513, 1.455, -7.966], [-8.808, -0.727, -7.964], [-5.03, 1.455, -7.97], [-6.292, -0.724, -7.964], [-10.072, 1.457, -6.423], [-11.332, -0.724, -6.423], [-2.514, 1.453, -6.423], [-1.264, 3.633, -6.421], [-8.815, -0.723, -6.421], [-3.772, 3.634, -6.424], [-5.03, 1.452, -6.425], [-7.554, 1.454, -6.424], [-6.294, -0.729, -6.421], [-10.073, 0.004, -5.908], [-8.813, 2.184, -5.912], [-11.333, 2.181, -5.913], [-7.554, -0.001, -5.907], [-6.29, 2.176, -5.909], [-5.031, -0.002, -5.911], [-1.26, 2.181, -5.908], [-2.52, 0.003, -5.909], [-3.774, 2.182, -5.916], [-8.816, 2.179, -4.367], [-10.077, 0.006, -4.364], [-7.557, 0.004, -4.366], [-6.298, 2.178, -4.365], [-1.262, 2.182, -4.367], [-11.338, -2.179, -4.368], [-3.779, 2.177, -4.373], [-2.525, 0.003, -4.368], [-5.041, 0.003, -4.367], [-5.037, 2.909, -3.859], [-2.523, 2.909, -3.856], [-3.783, 0.727, -3.854], [-0.007, 2.909, -3.85], [-1.268, 0.729, -3.854], [-8.814, 0.726, -3.851], [-10.077, -1.452, -3.855], [-6.298, 0.726, -3.854], [-7.556, -1.45, -3.857], [-5.036, 2.907, -2.313], [-2.518, 2.907, -2.313], [-3.777, 0.727, -2.313], [0.0, 2.907, -2.313], [-1.259, 0.727, -2.313], [-8.812, 0.727, -2.313], [-10.071, -1.454, -2.313], [-6.294, 0.727, -2.313], [-7.553, -1.454, -2.313], [-3.777, -0.727, -1.799], [-1.259, 3.634, -1.799], [-2.518, 1.454, -1.799], [-10.071, 1.454, -1.799], [0.0, 1.454, -1.799], [-7.553, 1.454, -1.799], [-8.812, -0.727, -1.799], [-5.036, 1.454, -1.799], [-6.294, -0.727, -1.799], [-3.777, -0.727, -0.257], [-1.259, 3.634, -0.257], [-2.518, 1.454, -0.257], [-10.071, 1.454, -0.257], [0.0, 1.454, -0.257], [-7.553, 1.454, -0.257], [-8.812, -0.727, -0.257], [-5.036, 1.454, -0.257], [-6.294, -0.727, -0.257], [-2.518, 0.0, 0.257], [0.0, 4.361, 0.257], [-1.259, 2.18, 0.257], [-8.812, 2.18, 0.257], [-10.071, 0.0, 0.257], [-6.294, 2.18, 0.257], [-7.553, 0.0, 0.257], [-3.777, 2.18, 0.257], [-5.036, 0.0, 0.257], [-2.518, 0.0, 1.799], [0.0, 4.361, 1.799], [-1.259, 2.18, 1.799], [-8.812, 2.18, 1.799], [-10.071, 0.0, 1.799], [-6.294, 2.18, 1.799], [-7.553, 0.0, 1.799], [-3.777, 2.18, 1.799], [-5.036, 0.0, 1.799], [-1.259, 0.727, 2.313], [-10.071, -1.454, 2.313], [0.0, 2.907, 2.313], [-7.553, -1.454, 2.313], [-8.812, 0.727, 2.313], [-5.036, 2.907, 2.313], [-6.294, 0.727, 2.313], [-2.518, 2.907, 2.313], [-3.777, 0.727, 2.313], [-1.261, 0.726, 3.855], [-10.074, -1.454, 3.854], [-0.002, 2.909, 3.853], [-7.553, -1.454, 3.853], [-8.816, 0.725, 3.856], [-5.035, 2.905, 3.858], [-6.297, 0.725, 3.855], [-2.519, 2.904, 3.857], [-3.78, 0.725, 3.857], [-3.777, -0.728, 4.37], [-2.52, 1.45, 4.367], [-5.04, 1.451, 4.369], [-6.296, -0.728, 4.369], [-8.813, -0.73, 4.366], [-10.074, 1.455, 4.372], [-7.556, 1.454, 4.368], [-0.002, 1.455, 4.366], [-1.26, 3.634, 4.37], [-3.781, -0.727, 5.913], [-5.04, 1.448, 5.912], [-2.521, 1.453, 5.911], [-1.262, 3.633, 5.913], [-10.077, 1.449, 5.914], [-11.334, -0.728, 5.91], [-7.556, 1.451, 5.912], [-6.295, -0.729, 5.912], [-8.816, -0.728, 5.911], [-5.039, -0.004, 6.426], [-10.075, -0.004, 6.424], [-3.782, 2.178, 6.424], [-1.261, 2.179, 6.424], [-11.333, -2.18, 6.425], [-2.521, -0.002, 6.424], [-8.818, 2.178, 6.425], [-7.555, -0.004, 6.422], [-6.297, 2.18, 6.425], [-5.041, -0.001, 7.974], [-10.071, -0.006, 7.973], [-1.264, 2.177, 7.974], [-7.555, -0.005, 7.974], [-3.78, 2.182, 7.976], [-2.522, 0.0, 7.976], [-11.331, 2.18, 7.975], [-8.817, 2.178, 7.975], [-6.299, 2.181, 7.975], [-2.52, 2.907, 8.459], [-0.002, 2.904, 8.456], [-6.3, 0.725, 8.462], [-8.813, 0.724, 8.456], [-1.26, 0.724, 8.463], [-10.072, -1.456, 8.463], [-3.783, 0.726, 8.461], [-5.04, 2.908, 8.46], [-7.56, -1.456, 8.463], [-2.52, 2.907, 9.564], [-0.003, 2.905, 9.56], [-10.076, -1.459, 9.567], [-6.304, 0.722, 9.566], [-8.809, 0.722, 9.56], [-5.037, 2.907, 9.565], [-3.78, 0.726, 9.566], [-7.564, -1.447, 9.567], [-1.26, 0.725, 9.567], [-10.101, -0.369, 12.745], [-5.245, 1.812, 12.745], [-3.627, -0.368, 12.745], [-8.482, 1.812, 12.745], [-6.863, -0.369, 12.745], [-0.39, 3.992, 12.745], [-2.008, 1.812, 12.745], [-10.101, 1.812, 14.926], [-5.246, -0.368, 14.926], [-3.627, 1.812, 14.926], [-8.483, -0.368, 14.926], [-0.39, 1.812, 14.926], [-6.864, 1.812, 14.926], [-2.009, -0.368, 14.926], [-6.864, -0.368, 17.183], [-8.482, 1.812, 17.183], [-10.101, -0.368, 17.183], [-0.39, 3.992, 17.183], [-2.008, 1.812, 17.183], [-3.627, -0.368, 17.183], [-5.245, 1.812, 17.183], [-8.483, -0.368, 19.436], [-10.101, 1.812, 19.436], [-0.39, 1.812, 19.436], [-2.009, -0.368, 19.436], [-3.627, 1.812, 19.436], [-5.246, -0.368, 19.436], [-6.864, 1.812, 19.436]]}}, {"contact_face": "(110)", "contact_strains_percent": [5.9, -2.7], "area_angstrom2": 43.9, "formula": "C176H16W36", "electron_barrier_eV": 4.76, "hole_barrier_eV": 0.54, "interface_energy_J_per_m2": 2.61, "k_mesh": [6, 4, 1], "largest_force_eV_per_angstrom": 0.054, "relaxation_settled": true, "thickest_mixed_layer_angstrom": 0.0, "contact_atoms": 36, "contact_atoms_over_3.6_angstrom_from_the_semiconductors": 36, "structure_from_the_learned_potential": {"lattice_angstrom": [[0.0, 4.361, 0.0], [-10.071, 0.0, 0.0], [1.166, 1.551, 40.444]], "species": ["W", "W", "W", "W", "W", "W", "W", "W", "W", "W", "W", "W", "H", "H", "H", "H", "H", "H", "H", "H", "C", "C", "C", "C", "C", "C", "C", "C", "C", "C", "C", "C", "C", "C", "C", "C", "C", "C", "C", "C", "C", "C", "C", "C", "C", "C", "C", "C", "C", "C", "C", "C", "C", "C", "C", "C", "C", "C", "C", "C", "C", "C", "C", "C", "C", "C", "C", "C", "C", "C", "C", "C", "C", "C", "C", "C", "C", "C", "C", "C", "C", "C", "C", "C", "C", "C", "C", "C", "C", "C", "C", "C", "C", "C", "C", "C", "C", "C", "C", "C", "C", "C", "C", "C", "C", "C", "C", "C", "C", "C", "C", "C", "C", "C", "C", "C", "C", "C", "C", "C", "C", "C", "C", "C", "C", "C", "C", "C", "C", "C", "C", "C", "C", "C", "C", "C", "C", "C", "C", "C", "C", "C", "C", "C", "C", "C", "C", "C", "C", "C", "C", "C", "C", "C", "C", "C", "C", "C", "C", "C", "C", "C", "C", "C", "C", "C", "C", "C", "C", "C", "C", "C", "C", "C", "C", "C", "C", "C", "C", "C", "C", "C", "C", "C", "C", "C", "C", "C", "C", "C", "C", "C", "C", "C", "C", "C", "H", "H", "H", "H", "H", "H", "H", "H", "W", "W", "W", "W", "W", "W", "W", "W", "W", "W", "W", "W", "W", "W", "W", "W", "W", "W", "W", "W", "W", "W", "W", "W"], "cartesian_positions_angstrom": [[-6.214, 3.18, -16.866], [-4.536, 1.0, -16.866], [-7.892, 1.0, -16.866], [-9.57, 3.18, -16.866], [-2.857, 3.18, -16.866], [-1.178, 1.0, -16.866], [-6.209, 0.997, -14.729], [-4.53, 3.177, -14.729], [-7.888, 3.177, -14.729], [-9.567, 0.997, -14.729], [-2.852, 0.997, -14.728], [-1.174, 3.178, -14.728], [-5.031, 0.007, -11.602], [-7.556, 4.359, -11.605], [-1.254, 2.177, -11.608], [-3.776, 2.179, -11.607], [-8.808, 2.179, -11.601], [-10.077, 4.366, -11.612], [-6.29, 2.172, -11.603], [-2.513, 0.009, -11.61], [-5.036, 4.359, -10.5], [-7.556, 4.356, -10.503], [-1.256, 2.186, -10.505], [-3.777, 2.186, -10.505], [-6.292, 2.179, -10.501], [-8.809, 2.18, -10.498], [-10.071, 4.363, -10.509], [-2.517, 0.002, -10.508], [-2.516, 2.909, -10.021], [-5.036, 2.906, -10.013], [-1.258, 0.731, -10.024], [-10.067, 2.91, -10.022], [-7.55, 2.905, -10.014], [-8.812, 0.726, -10.018], [-6.297, 0.725, -10.021], [-3.776, 0.729, -10.025], [-5.041, 2.912, -8.469], [-2.522, 2.91, -8.478], [-7.556, 2.91, -8.47], [-6.292, 0.732, -8.475], [-8.807, 0.731, -8.474], [-1.259, 0.732, -8.474], [-10.073, 2.911, -8.479], [-3.777, 0.732, -8.478], [-6.3, 3.64, -7.957], [-1.262, 3.635, -7.964], [-8.816, 3.638, -7.96], [-2.52, 1.459, -7.96], [-3.779, 3.638, -7.963], [0.005, 1.458, -7.959], [-5.034, 1.459, -7.964], [-7.551, 1.457, -7.96], [-6.293, 3.641, -6.413], [-2.522, 1.455, -6.418], [-0.002, 1.455, -6.414], [-8.813, 3.632, -6.418], [-5.037, 1.455, -6.424], [-1.259, 3.633, -6.421], [-3.777, 3.637, -6.42], [-7.554, 1.455, -6.419], [-2.516, 0.0, -5.907], [-10.073, -0.001, -5.906], [-1.263, 2.181, -5.903], [-7.556, 0.003, -5.905], [-3.782, 2.184, -5.911], [-5.033, 0.006, -5.908], [-6.293, 2.183, -5.912], [-8.812, 2.179, -5.903], [-7.553, 4.357, -4.369], [-1.258, 2.176, -4.366], [-5.034, 4.358, -4.37], [-2.517, 4.356, -4.369], [-10.071, -0.006, -4.367], [-3.773, 2.18, -4.372], [-6.293, 2.18, -4.371], [-8.81, 2.178, -4.363], [-3.775, 0.725, -3.857], [-5.033, 2.906, -3.854], [-1.259, 0.723, -3.857], [-2.514, 2.904, -3.854], [-8.811, 0.72, -3.856], [-0.002, 2.902, -3.853], [-6.294, 0.723, -3.858], [-7.55, 2.908, -3.852], [-3.777, 0.727, -2.313], [-5.036, 2.907, -2.313], [-1.259, 0.727, -2.313], [-2.518, 2.907, -2.313], [-8.812, 0.727, -2.313], [0.0, 2.907, -2.313], [-6.294, 0.727, -2.313], [-7.553, 2.907, -2.313], [-2.518, 1.454, -1.799], [-3.777, 3.634, -1.799], [0.0, 1.454, -1.799], [-1.259, 3.634, -1.799], [-7.553, 1.454, -1.799], [-8.812, 3.634, -1.799], [-5.036, 1.454, -1.799], [-6.294, 3.634, -1.799], [-2.518, 1.454, -0.257], [-3.777, 3.634, -0.257], [0.0, 1.454, -0.257], [-1.259, 3.634, -0.257], [-7.553, 1.454, -0.257], [-8.812, 3.634, -0.257], [-5.036, 1.454, -0.257], [-6.294, 3.634, -0.257], [-1.259, 2.18, 0.257], [-2.518, 4.361, 0.257], [-8.812, 2.18, 0.257], [0.0, 4.361, 0.257], [-6.294, 2.18, 0.257], [-7.553, 4.361, 0.257], [-3.777, 2.18, 0.257], [-5.036, 4.361, 0.257], [-1.259, 2.18, 1.799], [-2.518, 4.361, 1.799], [-8.812, 2.18, 1.799], [0.0, 4.361, 1.799], [-6.294, 2.18, 1.799], [-7.553, 4.361, 1.799], [-3.777, 2.18, 1.799], [-5.036, 4.361, 1.799], [0.0, 2.907, 2.313], [-1.259, 0.727, 2.313], [-7.553, 2.907, 2.313], [-8.812, 0.727, 2.313], [-5.036, 2.907, 2.313], [-6.294, 0.727, 2.313], [-2.518, 2.907, 2.313], [-3.777, 0.727, 2.313], [-0.001, 2.907, 3.854], [-1.259, 0.727, 3.854], [-7.556, 2.91, 3.855], [-8.812, 0.726, 3.854], [-5.036, 2.91, 3.856], [-6.296, 0.727, 3.856], [-2.517, 2.91, 3.856], [-3.774, 0.73, 3.856], [-6.296, 3.634, 4.37], [-5.036, 1.454, 4.368], [-10.07, 1.454, 4.368], [-2.515, 1.456, 4.369], [-7.556, 1.456, 4.368], [-3.777, 3.637, 4.369], [-8.816, 3.635, 4.368], [-1.257, 3.635, 4.367], [-6.296, 3.631, 5.908], [-2.518, 1.454, 5.906], [0.003, 1.453, 5.906], [-5.033, 1.454, 5.907], [-7.548, 1.451, 5.906], [-3.779, 3.634, 5.907], [-8.812, 3.634, 5.905], [-1.262, 3.635, 5.904], [-7.553, 4.359, 6.422], [-8.808, 2.179, 6.418], [-5.039, 4.36, 6.418], [-3.775, 2.181, 6.416], [-6.292, 2.179, 6.421], [-1.257, 2.18, 6.416], [-2.52, 4.362, 6.416], [-0.002, -0.001, 6.416], [-8.812, 2.178, 7.963], [-3.782, 2.178, 7.956], [-7.55, -0.002, 7.964], [-6.296, 2.176, 7.961], [-1.262, 2.181, 7.961], [-5.034, 4.36, 7.962], [-2.517, 4.363, 7.959], [-10.065, 4.358, 7.958], [-0.001, 2.906, 8.477], [-1.253, 0.724, 8.473], [-7.551, 2.905, 8.474], [-3.776, 0.727, 8.475], [-8.808, 0.724, 8.475], [-6.293, 0.726, 8.475], [-2.525, 2.908, 8.472], [-5.04, 2.905, 8.47], [-10.069, 2.907, 10.022], [-1.258, 0.724, 10.019], [-7.55, 2.905, 10.019], [-8.812, 0.727, 10.019], [-3.778, 0.728, 10.02], [-2.518, 2.903, 10.018], [-6.295, 0.727, 10.019], [-5.036, 2.906, 10.014], [-10.072, 1.454, 10.505], [-8.808, 3.633, 10.502], [-3.777, 3.632, 10.501], [-7.553, 1.453, 10.506], [-5.038, 1.454, 10.504], [-2.516, 1.45, 10.504], [-1.26, 3.631, 10.502], [-6.293, 3.634, 10.5], [-0.005, 1.452, 11.607], [-8.81, 3.633, 11.604], [-3.772, 3.632, 11.604], [-7.548, 1.454, 11.609], [-5.037, 1.456, 11.606], [-2.518, 1.451, 11.606], [-1.257, 3.632, 11.605], [-6.294, 3.631, 11.602], [-10.072, 2.545, 14.768], [-5.037, 0.364, 14.768], [-8.394, 0.365, 14.769], [-6.716, 2.545, 14.769], [-1.679, 0.364, 14.769], [-3.358, 2.544, 14.769], [-5.044, 2.548, 16.903], [-10.08, 0.368, 16.903], [-6.722, 0.367, 16.903], [-8.401, 2.548, 16.903], [-3.366, 0.367, 16.903], [-1.687, 2.548, 16.903], [-5.047, 0.369, 19.127], [-6.725, 2.55, 19.127], [-8.404, 0.369, 19.127], [-10.082, 2.549, 19.127], [-1.69, 0.369, 19.127], [-3.368, 2.549, 19.127], [-6.727, 0.37, 21.354], [-8.405, 2.55, 21.354], [-10.084, 0.37, 21.354], [-1.691, 2.55, 21.354], [-3.37, 0.37, 21.354], [-5.048, 2.55, 21.354]]}, "structure_relaxed_in_r2scan": {"lattice_angstrom": [[0.0, 4.361, 0.0], [-10.071, 0.0, 0.0], [1.167, 1.548, 40.401]], "species": ["W", "W", "W", "W", "W", "W", "W", "W", "W", "W", "W", "W", "H", "H", "H", "H", "H", "H", "H", "H", "C", "C", "C", "C", "C", "C", "C", "C", "C", "C", "C", "C", "C", "C", "C", "C", "C", "C", "C", "C", "C", "C", "C", "C", "C", "C", "C", "C", "C", "C", "C", "C", "C", "C", "C", "C", "C", "C", "C", "C", "C", "C", "C", "C", "C", "C", "C", "C", "C", "C", "C", "C", "C", "C", "C", "C", "C", "C", "C", "C", "C", "C", "C", "C", "C", "C", "C", "C", "C", "C", "C", "C", "C", "C", "C", "C", "C", "C", "C", "C", "C", "C", "C", "C", "C", "C", "C", "C", "C", "C", "C", "C", "C", "C", "C", "C", "C", "C", "C", "C", "C", "C", "C", "C", "C", "C", "C", "C", "C", "C", "C", "C", "C", "C", "C", "C", "C", "C", "C", "C", "C", "C", "C", "C", "C", "C", "C", "C", "C", "C", "C", "C", "C", "C", "C", "C", "C", "C", "C", "C", "C", "C", "C", "C", "C", "C", "C", "C", "C", "C", "C", "C", "C", "C", "C", "C", "C", "C", "C", "C", "C", "C", "C", "C", "C", "C", "C", "C", "C", "C", "C", "C", "C", "C", "C", "C", "H", "H", "H", "H", "H", "H", "H", "H", "W", "W", "W", "W", "W", "W", "W", "W", "W", "W", "W", "W", "W", "W", "W", "W", "W", "W", "W", "W", "W", "W", "W", "W"], "cartesian_positions_angstrom": [[-6.213, 3.179, -16.856], [-4.535, 0.998, -16.856], [-7.891, 0.998, -16.856], [-9.57, 3.179, -16.856], [-2.856, 3.179, -16.856], [-1.178, 0.998, -16.856], [-6.209, 0.997, -14.722], [-4.53, 3.178, -14.722], [-7.889, 3.177, -14.722], [-9.567, 0.997, -14.722], [-2.852, 0.998, -14.721], [-1.175, 3.178, -14.721], [-5.037, 0.001, -11.618], [-7.553, 4.363, -11.617], [-1.259, 2.178, -11.62], [-3.778, 2.18, -11.619], [-8.811, 2.181, -11.618], [-10.07, 4.36, -11.618], [-6.295, 2.183, -11.617], [-2.518, -0.002, -11.619], [-5.036, 4.361, -10.513], [-7.552, 4.362, -10.513], [-1.259, 2.181, -10.514], [-3.777, 2.18, -10.514], [-6.295, 2.181, -10.512], [-8.812, 2.181, -10.513], [-10.07, 4.361, -10.513], [-2.519, 0.0, -10.514], [-2.518, 2.907, -10.029], [-5.035, 2.907, -10.029], [-1.259, 0.727, -10.03], [-10.071, 2.908, -10.029], [-7.554, 2.908, -10.029], [-8.812, 0.728, -10.029], [-6.294, 0.728, -10.027], [-3.777, 0.727, -10.028], [-5.035, 2.907, -8.478], [-2.518, 2.908, -8.478], [-7.553, 2.907, -8.478], [-6.294, 0.726, -8.477], [-8.811, 0.727, -8.478], [-1.259, 0.727, -8.478], [-10.071, 2.908, -8.478], [-3.777, 0.726, -8.477], [-6.294, 3.633, -7.967], [-1.259, 3.634, -7.966], [-8.812, 3.634, -7.967], [-2.518, 1.454, -7.967], [-3.777, 3.634, -7.966], [0.0, 1.454, -7.967], [-5.036, 1.454, -7.965], [-7.552, 1.454, -7.966], [-6.294, 3.634, -6.424], [-2.518, 1.454, -6.423], [-0.0, 1.454, -6.423], [-8.812, 3.635, -6.424], [-5.036, 1.453, -6.422], [-1.259, 3.635, -6.423], [-3.777, 3.634, -6.423], [-7.553, 1.453, -6.423], [-2.518, 0.001, -5.91], [-10.071, 0.001, -5.911], [-1.259, 2.181, -5.91], [-7.553, 0.0, -5.91], [-3.777, 2.18, -5.91], [-5.036, -0.001, -5.91], [-6.294, 2.18, -5.91], [-8.812, 2.181, -5.911], [-7.554, 4.361, -4.368], [-1.258, 2.181, -4.368], [-5.036, 4.361, -4.368], [-2.517, 4.361, -4.368], [-10.071, 0.0, -4.368], [-3.776, 2.18, -4.368], [-6.295, 2.18, -4.368], [-8.812, 2.18, -4.368], [-3.776, 0.726, -3.855], [-5.035, 2.907, -3.855], [-1.259, 0.727, -3.855], [-2.517, 2.908, -3.855], [-8.812, 0.727, -3.854], [0.0, 2.908, -3.855], [-6.295, 0.726, -3.855], [-7.554, 2.907, -3.855], [-3.777, 0.727, -2.313], [-5.036, 2.907, -2.313], [-1.259, 0.727, -2.313], [-2.518, 2.907, -2.313], [-8.812, 0.727, -2.313], [0.0, 2.907, -2.313], [-6.294, 0.727, -2.313], [-7.553, 2.907, -2.313], [-2.518, 1.454, -1.799], [-3.777, 3.634, -1.799], [0.0, 1.454, -1.799], [-1.259, 3.634, -1.799], [-7.553, 1.454, -1.799], [-8.812, 3.634, -1.799], [-5.036, 1.454, -1.799], [-6.294, 3.634, -1.799], [-2.518, 1.454, -0.257], [-3.777, 3.634, -0.257], [0.0, 1.454, -0.257], [-1.259, 3.634, -0.257], [-7.553, 1.454, -0.257], [-8.812, 3.634, -0.257], [-5.036, 1.454, -0.257], [-6.294, 3.634, -0.257], [-1.259, 2.18, 0.257], [-2.518, 4.361, 0.257], [-8.812, 2.18, 0.257], [0.0, 4.361, 0.257], [-6.294, 2.18, 0.257], [-7.553, 4.361, 0.257], [-3.777, 2.18, 0.257], [-5.036, 4.361, 0.257], [-1.259, 2.18, 1.799], [-2.518, 4.361, 1.799], [-8.812, 2.18, 1.799], [0.0, 4.361, 1.799], [-6.294, 2.18, 1.799], [-7.553, 4.361, 1.799], [-3.777, 2.18, 1.799], [-5.036, 4.361, 1.799], [0.0, 2.907, 2.313], [-1.259, 0.727, 2.313], [-7.553, 2.907, 2.313], [-8.812, 0.727, 2.313], [-5.036, 2.907, 2.313], [-6.294, 0.727, 2.313], [-2.518, 2.907, 2.313], [-3.777, 0.727, 2.313], [-0.0, 2.908, 3.855], [-1.259, 0.727, 3.855], [-7.553, 2.907, 3.855], [-8.812, 0.727, 3.855], [-5.036, 2.907, 3.855], [-6.294, 0.726, 3.855], [-2.518, 2.907, 3.855], [-3.777, 0.726, 3.855], [-6.294, 3.634, 4.368], [-5.035, 1.453, 4.369], [-10.071, 1.454, 4.367], [-2.518, 1.453, 4.368], [-7.553, 1.453, 4.368], [-3.776, 3.634, 4.368], [-8.812, 3.634, 4.368], [-1.259, 3.634, 4.368], [-6.294, 3.634, 5.911], [-2.518, 1.453, 5.911], [0.0, 1.453, 5.91], [-5.035, 1.453, 5.911], [-7.553, 1.454, 5.911], [-3.776, 3.633, 5.911], [-8.812, 3.634, 5.91], [-1.259, 3.634, 5.91], [-7.553, 4.361, 6.423], [-8.812, 2.181, 6.423], [-5.035, 4.36, 6.424], [-3.777, 2.18, 6.424], [-6.294, 2.18, 6.423], [-1.259, 2.18, 6.423], [-2.518, 4.36, 6.423], [-0.0, 0.0, 6.423], [-8.812, 2.181, 7.966], [-3.777, 2.18, 7.968], [-7.553, 0.0, 7.966], [-6.294, 2.18, 7.967], [-1.259, 2.18, 7.966], [-5.036, 4.36, 7.967], [-2.518, 4.36, 7.966], [-10.071, 4.361, 7.967], [-0.0, 2.907, 8.478], [-1.259, 0.727, 8.478], [-7.553, 2.908, 8.478], [-3.777, 0.726, 8.478], [-8.812, 0.727, 8.478], [-6.294, 0.727, 8.478], [-2.518, 2.907, 8.479], [-5.036, 2.907, 8.479], [-10.071, 2.908, 10.028], [-1.259, 0.727, 10.029], [-7.554, 2.907, 10.029], [-8.812, 0.726, 10.028], [-3.776, 0.726, 10.029], [-2.518, 2.908, 10.03], [-6.294, 0.726, 10.029], [-5.035, 2.906, 10.03], [-10.07, 1.454, 10.513], [-8.812, 3.634, 10.514], [-3.776, 3.634, 10.514], [-7.554, 1.454, 10.513], [-5.036, 1.452, 10.514], [-2.518, 1.454, 10.514], [-1.258, 3.635, 10.514], [-6.294, 3.633, 10.514], [0.0, 1.452, 11.618], [-8.813, 3.633, 11.619], [-3.776, 3.635, 11.619], [-7.555, 1.454, 11.618], [-5.035, 1.455, 11.619], [-2.516, 1.454, 11.619], [-1.258, 3.634, 11.618], [-6.295, 3.634, 11.619], [-10.074, 2.544, 14.753], [-5.039, 0.363, 14.753], [-8.396, 0.364, 14.753], [-6.718, 2.544, 14.753], [-1.681, 0.364, 14.753], [-3.36, 2.544, 14.753], [-5.044, 2.545, 16.886], [-10.08, 0.365, 16.886], [-6.723, 0.365, 16.886], [-8.401, 2.545, 16.886], [-3.366, 0.365, 16.886], [-1.688, 2.545, 16.886], [-5.046, 0.366, 19.105], [-6.724, 2.546, 19.106], [-8.403, 0.366, 19.106], [-10.081, 2.546, 19.106], [-1.689, 0.366, 19.106], [-3.367, 2.546, 19.106], [-6.725, 0.366, 21.326], [-8.404, 2.546, 21.326], [-10.082, 0.366, 21.326], [-1.69, 2.546, 21.326], [-3.368, 0.366, 21.326], [-5.047, 2.546, 21.326]]}}], "notes_on_the_results": {"notes": ["at hole barriers under 0.59 eV the Fermi level is inside r²SCAN's own valence band, whose holes may hold the barrier up"]}, "run_times": ["structure search with the learned potential PET-MAD, 5 runs (132 to 240 atoms): 729 to 2,103 s each on 16 vCPUs (AMD EPYC, Intel Xeon).", "r²SCAN relaxation in our DFT code, 2 runs (228 to 240 atoms): 387 to 658 s each on 16 vCPUs (AMD EPYC, Intel Xeon).", "r²SCAN single point in our DFT code, 2 runs (228 to 240 atoms): 1,100 to 1,352 s each on 16 vCPUs (Intel Xeon)."]}